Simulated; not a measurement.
{"material": "amorphous Si₅₁Al₃₉Zr₁₀ oxynitride with 39% N", "nominal_atomic_percent": {"Al": 15.54, "N": 23.46, "O": 36.7, "Si": 20.32, "Zr": 3.98}, "how_its_cells_were_made": "The learned potential PET-MAD-S 1.6 cooled 6 melts of about 100 atoms (starting temperature 3900 to 4200 K) at 86 to 92 K/ps, with its pressure corrected to DFT's, to 45% of their starting temperature, and then to 300 K in a few ps. VASP, in r²SCAN+rVV10 without spin, then relaxed each glass's atoms and volume at 0 K. Springs kept the hot anions from pairing. So fast a quench leaves more disorder than a real glass has, and the composition may really crystallise or unmix.", "cell": "Number 4 of 6. One cell's values scatter about the glass's.", "atoms_in_the_cell": {"Al": 16, "N": 24, "O": 36, "Si": 20, "Zr": 4}, "structure": {"method": "A learned potential's quench, last relaxed in r²SCAN+rVV10 by our DFT code.", "cubic_cell_side_angstrom": 10.545, "positions_angstrom": {"Al": [[7.21, 3.98, 2.04], [2.61, 10.06, 9.84], [4.06, 4.36, 8.34], [5.6, 9.69, 9.17], [2.07, 2.27, 10.46], [6.82, 9.79, 5.26], [1.75, 0.39, 6.53], [2.55, 6.07, 2.54], [4.99, 9.63, 1.36], [6.3, 5.94, 8.4], [2.09, 5.96, 5.74], [1.7, 5.51, 10.04], [8.74, 8.43, 10.34], [7.44, 3.67, 7.66], [8.12, 0.73, 9.03], [6.8, 1.0, 1.23]], "N": [[0.92, 4.58, 1.86], [5.75, 6.08, 4.87], [7.43, 9.46, 9.3], [7.22, 7.34, 2.79], [10.35, 5.19, 9.94], [5.8, 4.5, 7.33], [3.5, 7.14, 6.02], [3.59, 7.49, 3.3], [5.38, 0.43, 0.15], [6.52, 2.32, 2.45], [1.83, 3.29, 4.22], [3.95, 8.67, 9.27], [2.64, 3.96, 9.65], [4.76, 5.9, 9.39], [3.44, 4.43, 6.27], [1.7, 6.61, 8.57], [1.57, 9.82, 8.09], [0.7, 7.28, 6.21], [2.95, 6.33, 0.71], [7.92, 6.83, 0.13], [9.47, 8.1, 8.23], [1.13, 6.01, 4.02], [8.66, 4.15, 0.97], [6.02, 5.18, 1.38]], "O": [[7.67, 9.72, 6.72], [7.65, 4.67, 3.75], [3.23, 9.18, 1.12], [3.18, 1.22, 9.41], [9.76, 0.38, 8.58], [8.9, 9.12, 1.49], [7.57, 2.13, 8.27], [1.53, 0.47, 0.34], [5.48, 8.75, 5.0], [4.27, 10.04, 3.09], [5.83, 0.74, 4.79], [5.28, 0.55, 8.15], [5.41, 7.83, 0.76], [7.84, 5.0, 8.86], [1.78, 9.78, 3.26], [8.53, 4.25, 6.36], [3.28, 10.48, 5.65], [3.62, 4.56, 2.78], [6.83, 7.38, 7.63], [5.07, 3.04, 9.6], [6.61, 9.91, 2.04], [10.45, 9.15, 10.25], [0.46, 10.53, 5.43], [3.05, 2.58, 1.46], [10.2, 0.5, 2.87], [5.59, 3.38, 4.87], [0.95, 4.6, 6.45], [7.88, 2.25, 4.8], [1.92, 2.09, 6.79], [8.06, 9.65, 4.08], [9.9, 3.74, 4.05], [8.83, 6.62, 4.85], [8.28, 1.07, 0.29], [10.31, 8.47, 3.82], [3.88, 1.86, 3.81], [0.27, 2.5, 0.3]], "Si": [[4.79, 1.45, 9.41], [3.02, 8.97, 2.75], [3.03, 3.02, 3.06], [4.2, 0.42, 4.46], [7.86, 8.6, 7.84], [4.11, 7.21, 10.28], [10.45, 7.13, 4.71], [7.33, 6.29, 4.15], [10.5, 9.49, 8.6], [2.05, 3.43, 5.96], [5.13, 4.64, 5.77], [8.64, 5.34, 10.28], [7.81, 8.96, 2.68], [4.59, 7.41, 4.77], [0.71, 4.39, 3.51], [6.39, 2.2, 4.12], [0.31, 10.01, 3.94], [6.64, 6.72, 1.26], [8.56, 3.71, 4.86], [10.34, 4.01, 0.75]], "Zr": [[2.65, 8.03, 7.56], [4.23, 4.37, 0.65], [10.49, 6.16, 7.72], [10.17, 0.41, 0.91]]}}, "density": {"method": "The volume that VASP's r²SCAN+rVV10 gave after the learned potential's quench.", "known_error": "It was 4% from the measured density (root mean square) in 45 oxide glasses and dense films.", "g_per_cm3": 3.22}, "thermal_conductivity": {"method": "Calculated by the harmonic theory of Allen and Feldman, in r²SCAN+rVV10 without spin, by our plane-wave PAW DFT code. That relaxed the cell's atoms again at its volume, to 0.003 eV/Å, and found its force constants by perturbation theory, at 500 eV and Γ. They were interpolated to 4×4×4 wavevectors, with the long-ranged forces of the Born charges. A mode's diffusivity sums its couplings to the others by the heat flux, and we gave that sum's delta function a Gaussian's standard deviation of 1.6 meV, which is four spacings of the lower half of the modes. The modes have Bose–Einstein statistics, and the structure is frozen at every temperature. Anharmonicity, the long free paths of sound waves, any electrons' heat and a film's interfaces are left out.", "known_error": "It usually reads low, and it failed its check on films. For about 55 bulk oxide glasses at room temperature, it gave a median 0.8 of the measured value, and 0.65 to 1.1 for eight in ten. About a quarter of those were measured as diffusivities, which we multiplied by our own heat capacities. For 19 oxide and nitride films the median was 0.8 too, but that range was 0.5 to 1.6, and it predicted the changes between one laboratory's films no better than assuming none. In–Zn and In–Ga–Zn oxides read 0.45 to 0.75, and no oxide of Hf or Zr could be checked. Other temperatures are nearly unchecked, and the cold values can be much lower still, as Si₃N₄'s was at 100 K.", "at_300_k_w_per_m_k": 1.09, "along_x_y_and_z_at_300_k_w_per_m_k": [1.19, 1.13, 0.94], "by_temperature_w_per_m_k": {"100 K": 0.442, "150 K": 0.676, "200 K": 0.854, "250 K": 0.988, "300 K": 1.09, "400 K": 1.22, "500 K": 1.3, "600 K": 1.35}}, "dielectric_response": {"method": "Perturbation theory in r²SCAN+rVV10 by our DFT code, on a shifted 2×2×2 mesh, with the ions' part from the harmonic modes at Γ. One soft mode can dominate that part in a cell.", "known_error": "These weren't themselves checked against measurements. In 356 oxide cells both constants were a median 2% above those of a method in VASP, whose static constant erred by about 25% against measured oxides. That one was 1.6 to 1.8 times too high for five of nine films with much La or Zr, and only 0.4 to 0.6 of the four highest measured constants, those of Nb₂O₅, SrTa₂O₆, LaLuO₃ and a bismuth borate.", "electronic_dielectric_constant": 3.44, "static_dielectric_constant": 8.89, "mean_born_charges_e": {"Al": 2.77, "N": -2.36, "O": -1.95, "Si": 3.27, "Zr": 4.27}}, "run_times": ["r²SCAN+rVV10 relaxation, perturbation theory with a field and Allen–Feldman sums in our DFT code (100 atoms): 386 s on 16 vCPUs (AMD EPYC)."]}